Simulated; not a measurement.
{"formula": "EuGa2Se4", "space_group": "Fddd", "property": "relaxed structure and ground state", "method": {"name": "revPBE", "program": "dft", "in_general": "The crystal is relaxed with density functional theory in a plane-wave PAW code, using revPBE, a GGA functional, with spin. DFT starts from a learned potential's guess (PET-MAD or PET-OMat) where that lies near the starting structure, and from the starting structure too where the guess goes far. A few collinear magnetic orders are tried wherever a moment survives, and the relaxation keeps the starting symmetry unless such an order lowers it. All this is at 0 K, for perfectly ordered crystals, without zero-point energy, spin–orbit coupling, a Hubbard U or long-range dispersion forces."}, "notes": ["Eu's 4f electrons are in the valence. Functionals often place such levels poorly, and we haven't tested revPBE on them."], "caution": "Some of these results are doubtful; see the notes after them.", "values": {"volume_Å3_per_atom": 28.21, "density_g_per_cm3": 5.11, "formation_energy_eV_per_atom": -1.0, "band_gap_eV": 0.28, "least_direct_gap_eV": 0.28, "magnetic_order": "ferrimagnetic", "net_spin_moment_μB_per_formula_unit": 0.0, "largest_atomic_spin_moment_μB": 6.89}, "structure": {"origin_choice": 2, "cell": {"a": 13.048, "b": 21.81, "c": 22.204}, "sites": [["Eu", "8a", 0.125, 0.125, 0.125], ["Eu", "8b", 0.125, 0.125, 0.625], ["Eu", "16g", 0.125, 0.125, 0.3733], ["Ga", "32h", 0.0852, 0.3036, 0.2498], ["Ga", "32h", 0.1228, 0.2624, 0.7505], ["Se", "32h", 0.0013, 0.25, 0.3344], ["Se", "32h", 0.0013, 0.2503, 0.666], ["Se", "32h", 0.0012, 0.3447, 0.499], ["Se", "32h", 0.0169, 0.0802, 0.7511]], "relaxed_in": "revPBE", "starting_structure": "a measured one from the Crystallography Open Database", "before_relaxation": {"space_group": "Fddd", "origin_choice": 2, "cell": {"a": 12.736, "b": 21.336, "c": 21.579}, "sites": [["Eu", "8a", 0.125, 0.125, 0.125], ["Eu", "8b", 0.125, 0.125, 0.625], ["Eu", "16g", 0.125, 0.125, 0.3731], ["Ga", "32h", 0.0842, 0.3044, 0.2498], ["Ga", "32h", 0.1233, 0.2614, 0.7506], ["Se", "32h", 0.0012, 0.2502, 0.3352], ["Se", "32h", 0.0014, 0.2502, 0.665], ["Se", "32h", 0.0008, 0.3432, 0.4986], ["Se", "32h", 0.0148, 0.0813, 0.751]]}}, "measured": ["Measured at an unlisted temperature: a = 12.736 Å, b = 21.336 Å and c = 21.579 Å (Revue de Chimie Minerale 18, 277, 1981; COD 1537039). The relaxed volume is 7.8% larger. In the measured cell, the relaxed fractional coordinates put every atom within 0.04 Å of its measured place."], "notes_on_the_results": {"notes": ["Relaxed EuGa₂Se₄: space group Fddd, 56 atoms in the primitive cell, 28.21 Å³ per atom, 5.11 g/cm³", "Neighbours: Eu1, Eu2 and Eu3 have 8 Se at 3.27 to 3.32 Å. Ga1 and Ga2 have 4 Se at 2.43 to 2.48 Å [GaSe₄, with angles of 98 to 123°]. Se1 and Se2 have 2 Ga at 2.47 to 2.48 Å (81 to 82° apart) and 2 Eu at 3.28 to 3.32 Å. Se3 and Se4 have 2 Ga at 2.43 to 2.48 Å (111 to 112° apart) and 2 Eu at 3.27 to 3.28 Å. The shortest Ga–Ga distance is 3.23 Å.", "Formation energy: −1.000 eV per atom, from bcc Eu (space group Im-3m, antiferromagnetic in revPBE), α-Ga (space group Cmce) and trigonal Se (space group P3_121).", "Magnetism: undecided, since the lowest states are too close to rank with confidence. One has a net moment of 1.8 μB per formula unit, and the results here are for another, which is ferrimagnetic, with no net moment. Its opposed Eu moments are equal, as in an antiferromagnet, and it counts as ferrimagnetic only because no symmetry relates their sites. Spins are opposed in all of the Eu1–Eu3 pairs at 5.51 Å and in all of the Eu2–Eu3 pairs at 5.59 Å. The pairs that Se bridges at over 140° are Eu–Se–Eu at 6.35 Å (147 to 149°), all opposed. The moments within atomic spheres, whose radii are about 0.4 of each atom's shortest bond and so grow with it, are Eu1 6.89, Eu2 6.89, Eu3 −6.89 μB.", "This is the lowest state found from 46 collinear starts. On the structure relaxed from parallel spins, rougher runs with fewer k-points give the states these energies in meV per Eu, by the share of pairs that are opposed: all of Eu1–Eu3 at 5.51 Å, all of Eu2–Eu3 at 5.59 Å, half of Eu1–Eu3 at 6.35 Å, half of Eu2–Eu3 at 6.35 Å and all of Eu1–Eu2 at 6.52 Å, −0.4; this order (all of Eu1–Eu3 at 5.51 Å, all of Eu2–Eu3 at 5.59 Å, all of Eu1–Eu3 at 6.35 Å, all of Eu2–Eu3 at 6.35 Å and none of Eu1–Eu2 at 6.52 Å), −0.3; all of Eu1–Eu3 at 5.51 Å, all of Eu2–Eu3 at 5.59 Å, half of Eu1–Eu3 at 6.35 Å, half of Eu2–Eu3 at 6.35 Å and none of Eu1–Eu2 at 6.52 Å, −0.3; parallel, 0. With the full k-points, and relaxed only where that promised a gain, this state lies 0.2 meV per Eu below parallel spins. Relaxing this order promised next to no gain, so its structure is the one to which the parallel start relaxed. The order that is lowest in the list has no final run to set against this one, so the pattern of the opposed spins is in doubt. In the rougher runs, an opposed order at −0.2 meV per Eu has a gap in revPBE that is 0.08 eV wider than parallel spins'. The list leaves out further states, from −0.3 up.", "Band gap (revPBE): 0.28 eV, direct, at Γ. Both edges belong to the spin of the negative moments."], "on_the_method": {"caveats": ["Relaxing this order promised next to no gain, so its structure is the one to which the parallel start relaxed. The order that is lowest in the list has no final run to set against this one, so the pattern of the opposed spins is in doubt."]}}, "run_times": {"this_calculation": ["The learned potential PET-OMat, first guess at the structure, which DFT may not use (56 atoms): 11 s on 4 vCPUs (AMD EPYC).", "revPBE single point, 51 runs (spin-polarised): from 22 s (56 atoms, 2×2×2 k-mesh, light settings) to 2.3 min (112 atoms, 4 k-points, light settings) on 16 vCPUs, summing to 39 min.", "revPBE relaxation (56 atoms, 16 k-points, spin-polarised, 6 steps): 1.8 min on 16 vCPUs (AMD EPYC).", "revPBE single point with band energies, 3 runs (56 atoms, 3×3×3 k-mesh, spin-polarised): from 2.8 min (bands at 38 k-points) to 3.7 min (bands at 29 k-points) on 16 vCPUs, summing to 9.6 min.", "Together these used 13 vCPU-hours."]}}